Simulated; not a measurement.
{"formula": "Ru2HfSn", "space_group": "P4/mmm", "property": "electric field gradients and quadrupole couplings", "method": {"name": "r²SCAN", "program": "dft", "known_error": "In our tests on 74 crystals, 83 quadrupole couplings of various elements lay typically 10% from the measured ones, and within 25% four times in five, though small ones can be far off."}, "notes": ["The gradients are for atoms at rest. Vzz is the tensor's principal value of largest size. A coupling is the size of eQVzz/h, for the isotope's tabulated quadrupole moment Q (Stone, IAEA, INDC(NDS)-0833, 2021).", "Spin–orbit coupling is left out, which can move the gradients at and beside Hf and Sn. In our tests it moved some heavy elements' by next to nothing, and Bi's in Bi₂Se₃ by over half."], "caution": "Some of these results are doubtful; see the notes after them.", "values": {"sites": {"Ru": {"Vzz_1e21_V_per_m2": 2.84, "asymmetry": 0.88, "isotope": "101Ru", "quadrupole_coupling_size_MHz": 31.6, "highest_NQR_line_MHz": 8.51}, "Hf": {"Vzz_1e21_V_per_m2": -8.63, "asymmetry": 0.0, "Vzz_axis": "along c", "isotope": "177Hf", "quadrupole_coupling_size_MHz": 703, "highest_NQR_line_MHz": 151}, "Sn": {"Vzz_1e21_V_per_m2": 8.53, "asymmetry": 0.0}}}, "structure": {"cell": {"a": 4.474, "c": 3.284}, "sites": [["Ru", "2e", 0, 0.5, 0.5], ["Hf", "1a", 0, 0, 0], ["Sn", "1c", 0.5, 0.5, 0]], "relaxed_in": "r²SCAN", "starting_structure": "a calculated one from the Open Quantum Materials Database"}, "ground_state": {"method": "r²SCAN", "program": "dft", "energy_above_hull_meV_per_atom": 67, "magnetic_order": "none"}, "notes_on_the_results": {"notes": ["At Ru and Sn, a coarser mesh of k-points may change the gradient by up to a quarter, or by 0.04 × 10²¹ V/m² where it is small.", "Where the asymmetry is near 1, Vzz's sign and axis say little.", "The remaining notes are on the crystal's structure and ground state.", "The crystal lies 67 meV per atom above another structure of this formula, one from the Materials Project in space group Fm-3m."]}, "run_times": {"this_property": ["r²SCAN single point with electric field gradients (4 atoms, 14,904 k-points): 17 s on 16 vCPUs (AMD EPYC).", "r²SCAN single point with electric field gradients (4 atoms, 5,746 k-points): 34 s on 4 vCPUs (Intel Xeon).", "Together these used 6.8 vCPU-minutes."]}}